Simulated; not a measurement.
{"formula": "Ba2BiAlSe5", "space_group": "Cmc2_1", "property": "electronic permittivity and Born charges", "method": {"name": "HSE06 perturbation theory, with the ions held, on the structure from r²SCAN+rVV10", "program": "dft", "known_error": "In our tests of HSE06 on 19 crystals without moments, the electronic permittivity was typically 2% from the measured one, and at worst 35% too low."}, "notes": ["The indices and the reflectance, at normal incidence, hold well below the gap and above the vibrations, and the polarisability is by Clausius and Mossotti's relation. A single permittivity is a mean over directions, and the single index and the reflectance follow from the mean electronic permittivity. The principal indices are listed lowest first, and the birefringence is their spread.", "Tensors have x along a and y in the plane of a and b, and a Born tensor is that of the atom at its site's listed position, with a row for each direction of the field. An element's sites are numbered in the structure's order.", "The structure's stability wasn't tested in HSE06.", "The values leave out spin–orbit coupling.", "The remaining notes are on the crystal's structure and ground state.", "Without spin–orbit coupling, the gap in r²SCAN+rVV10 of a compound of Pb, Bi or Po can be far wider than the real one, as it is in PbTe and Bi₂Te₃.", "With spin–orbit coupling a gap in r²SCAN+rVV10 is usually too narrow, so it needn't be nearer the real one than the gap without."], "caution": "Some of these results are doubtful; see the notes after them.", "structure": {"cell": {"a": 4.224, "b": 18.726, "c": 13.491}, "sites": [["Ba", "4a", 0, 0.1154, 0], ["Ba", "4a", 0, 0.1285, 0.3563], ["Bi", "4a", 0, 0.2039, 0.6538], ["Al", "4a", 0, 0.4461, 0.2657], ["Se", "4a", 0, 0.0299, 0.6722], ["Se", "4a", 0, 0.2911, 0.0091], ["Se", "4a", 0, 0.321, 0.3117], ["Se", "4a", 0, 0.3488, 0.6764], ["Se", "4a", 0, 0.4944, 0.9188]], "relaxed_in": "r²SCAN+rVV10", "starting_structure": "a calculated one from the Alexandria database"}, "values": {"electronic_permittivity": 6.68, "refractive_index": 2.58, "principal_refractive_indices": [2.469, 2.556, 2.723], "birefringence": 0.255, "reflectance_below_the_gap": 0.195, "electronic_polarisability_Å3_per_formula_unit": 41.7, "electronic_permittivity_tensor": [[7.42, 0, 0], [0, 6.53, 0], [0, 0, 6.09]], "born_charges_e": [{"site": "Ba1", "mean": 2.79, "tensor": [[2.48, 0, 0], [0, 2.7, 0.33], [0, 0.5, 3.18]]}, {"site": "Ba2", "mean": 2.83, "tensor": [[2.69, 0, 0], [0, 2.94, -0.35], [0, 0.29, 2.88]]}, {"site": "Bi", "mean": 4.42, "tensor": [[6.22, 0, 0], [0, 3.91, -0.48], [0, -0.4, 3.13]]}, {"site": "Al", "mean": 2.35, "tensor": [[2.93, 0, 0], [0, 2.4, 0.23], [0, 0.6, 1.73]]}, {"site": "Se1", "mean": -2.27, "tensor": [[-2.74, 0, 0], [0, -2.75, 0.06], [0, -0.01, -1.31]]}, {"site": "Se2", "mean": -2.8, "tensor": [[-4.28, 0, 0], [0, -1.32, 0.18], [0, 0.18, -2.79]]}, {"site": "Se3", "mean": -2.81, "tensor": [[-3.49, 0, 0], [0, -2.26, -0.3], [0, -0.44, -2.68]]}, {"site": "Se4", "mean": -2.39, "tensor": [[-1.87, 0, 0], [0, -3.11, -0.25], [0, -0.05, -2.18]]}, {"site": "Se5", "mean": -2.13, "tensor": [[-1.94, 0, 0], [0, -2.51, -0.04], [0, 0.16, -1.95]]}]}, "ground_state": {"method": "r²SCAN+rVV10", "program": "dft", "energy_above_hull_meV_per_atom": 0, "magnetic_order": "none"}, "notes_on_the_results": {"notes": ["Those differ slightly, which adds to the error of any difference between the runs, and can by itself fail a check.", "The field's first k-mesh was too coarse, so HSE06's response is from a finer one."]}, "run_times": {"this_property": ["HSE06 single point (18 atoms, 10 k-points): 41 s on 16 vCPUs (Intel Xeon).", "HSE06 DFPT permittivity and Born charges with their ground state (18 atoms, 10 k-points): 14 min on 32 vCPUs (Intel Xeon).", "r²SCAN DFPT permittivity and Born charges with their ground state (18 atoms, 10 k-points): 2.3 min on 16 vCPUs (Intel Xeon).", "r²SCAN DFPT permittivity and Born charges with their ground state (18 atoms, 40 k-points, further k-points of its own for the field's response): 81 s on 16 vCPUs (AMD EPYC).", "HSE06 DFPT permittivity and Born charges with their ground state (18 atoms, 60 k-points, further k-points of its own for the field's response): 7.8 min on 32 vCPUs (Intel Xeon).", "Together these used 13 vCPU-hours."]}}